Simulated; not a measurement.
{"formula": "CaAg2P2", "space_group": "I4/mmm", "property": "orbital make-up of the electronic states", "method": {"name": "r²SCAN, with Löwdin's projections of the states", "program": "our DFT code", "known_error": "In our tests on 61 crystals, our DFT code and VASP agreed within 0.05 eV on a centre and 1 point on a share nine times in ten, but another choice of orbitals often changes a share by 10 to 60% of itself, and typically moves a centre by 0.1 eV, or by 0.3 for an early metal's d and 0.7 for a metal's p."}, "notes": ["Our DFT code projects the states on free atoms' orbitals, made orthogonal by Löwdin's method, and our own script averages over energy, so counts and shares are approximate.", "A shell's centre is the mean energy of the middle 80% of its filled states, over all its element's atoms, and its marks are the means around their 10% and 90% points. Its count includes its share of the bonds, so a formally empty shell has one too.", "Energies are from the Fermi level, and states are counted down to −12 eV, or −17 for P 3p. A shell may have gaps between its marks, so its centre is a mean and needn't be a level. Weight in a distant band can pull a mark far out, and the centre too.", "Densities of states are of both spins, and are converged to about 5%, except beside narrow peaks and in dips. Those at the Fermi level are averaged over about 0.1 eV, so beside a steep edge they take in its tail.", "The rest of the states lies in shells that aren't named, such as most elements' outer s, or in no orbital, as between the atoms. Most metals' empty p shells aren't projected on, so their neighbours' counts and shares take in part of that weight.", "The empty d shell of Ca is projected on for the shares, and not for the counts.", "The d shell of Ca is wide enough to take in part of the neighbours' states, so its weight at the Fermi level can be too high."], "structure": {"cell": {"a": 4.171, "c": 10.971}, "sites": [["Ca", "2a", 0, 0, 0], ["Ag", "4d", 0, 0.5, 0.25], ["P", "4e", 0, 0, 0.3973]], "relaxed_in": "r²SCAN", "starting_structure": "a calculated one from the Alexandria database"}, "values": {"filled_shells": {"Ag 4d": {"electrons_per_atom": 9.8, "centre_eV": -5.65, "lower_mark_eV": -6.8, "upper_mark_eV": -3.9}, "P 3p": {"electrons_per_atom": 4.2, "centre_eV": -4.27, "lower_mark_eV": -7.6, "upper_mark_eV": -1.3}}, "states_at_the_fermi_level_per_eV_per_atom": 0.38, "mean_states_per_eV_per_atom_in_ranges_from_the_fermi_level": {"−1.5 to 0 eV": 0.21, "−0.3 to 0 eV": 0.24, "0 to 0.3 eV": 0.39, "0 to 1.5 eV": 0.31}, "shares_at_the_fermi_level_percent": {"P 3p": 41, "Ca 3d": 19, "Ag 4d": 7, "the rest": 34}, "states_at_the_fermi_level_per_eV_per_atom_of_its_element": {"Ca 3d": 0.36, "Ag 4d": 0.062, "P 3p": 0.4}}, "ground_state": {"method": "r²SCAN", "program": "our DFT code", "energy_above_hull_meV_per_atom": 123, "magnetic_order": "none"}, "notes_on_the_results": {"notes": ["Within 1.5 eV of the Fermi level the density of states, per eV and atom and averaged over about 0.1 eV, is highest (0.41) at +0.10 eV. Within 1.5 eV of the Fermi level it is lowest (0.16) at −0.35 eV."]}, "run_times": {"this_property": ["Our DFT code, r²SCAN single point with density of states, 2 runs (5 atoms, 9×9×9 k-mesh, 17×17×17 k-mesh for the density of states): 24 s each on 4 vCPUs (AMD EPYC).", "Of these, the runs added for the analysis of the shells (methods run: r²SCAN) used 96 vCPU-seconds.", "Of these, the runs added for the analysis of the Fermi level (methods run: r²SCAN) used 96 vCPU-seconds.", "A calculation may also rest on runs that weren't added for it."]}}